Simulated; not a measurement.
{"formula": "SrAu3Sb2", "space_group": "P-1", "property": "band gap", "method": {"name": "HSE06, without phonons or spin–orbit coupling, but for the values that name the coupling", "program": "dft", "known_error": "In our tests HSE06 closed several narrow gaps, of up to 0.3 eV, and an optical one of 0.75 eV. A zero can also be false where the real crystal has a lower symmetry."}, "caution": "The crystal's structure or ground state is in some doubt; see the notes after the results.", "structure": {"cell": {"a": 4.884, "b": 7.717, "c": 8.737, "alpha": 112.84, "beta": 104.41, "gamma": 93.79}, "sites": [["Sr", "2i", 0.1407, 0.1031, 0.3068], ["Au", "2i", 0.177, 0.3908, 0.0753], ["Au", "2i", 0.324, 0.5817, 0.6303], ["Au", "2i", 0.3353, 0.2659, 0.7551], ["Sb", "2i", 0.205, 0.6971, 0.3754], ["Sb", "2i", 0.3728, 0.809, 0.9759]], "relaxed_in": "r²SCAN+rVV10", "starting_structure": "a calculated one from the Alexandria database"}, "values": {"band_gap_eV": 0.0, "band_gap_with_spin_orbit_eV": 0.0}, "ground_state": {"method": "r²SCAN+rVV10", "program": "dft", "energy_above_hull_meV_per_atom": 58, "band_gap_eV": 0.0, "band_gap_with_spin_orbit_eV": 0.0, "magnetic_order": "none"}, "notes_on_the_results": {"notes": ["The valence and conduction bands overlap, by at least 0.56 eV.", "When HSE06 is made self-consistent with spin–orbit coupling, any gap is still under 0.05 eV.", "The remaining notes are on the crystal's structure and ground state.", "The crystal's relaxation moved far from the starting structure."]}, "run_times": {"this_property": ["HSE06 single point with band energies (12 atoms, 54 k-points, bands at 12 k-points): 43 s on 16 vCPUs (AMD EPYC).", "HSE06+SOC single point with band energies (12 atoms, 54 k-points, bands at 2 k-points): 7.2 min on 16 vCPUs (AMD EPYC).", "Together these used 2.1 vCPU-hours."]}}